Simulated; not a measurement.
{"formula": "RbMnF3", "space_group": "Pm-3m", "property": "relaxed structure and ground state", "method": {"name": "PBE+U (U = 3.9 eV on Mn)", "program": "dft", "in_general": "The crystal is relaxed with density functional theory in a plane-wave PAW code, using PBE+U, with spin. That is PBE, a GGA functional, with Dudarev's U of 2.4 eV on V, 2.8 eV on Cr, 3.9 eV on Mn, 3.5 eV on Fe, 3.32 eV on Co, 6.2 eV on Ni, 4.38 eV on Mo and 6.2 eV on W. DFT starts from a learned potential's guess (PET-MAD or PET-OMat) where that lies near the starting structure, and from the starting structure too where the guess goes far. A few collinear magnetic orders are tried wherever a moment survives, and the relaxation keeps the starting symmetry unless such an order, or an order of the orbitals, lowers it. All this is at 0 K, for perfectly ordered crystals, without zero-point energy, spin–orbit coupling or long-range dispersion forces. Each U acts on the metal's d orbitals, made orthogonal to its neighbours' orbitals. The values are those that Wang et al. use (2021, Sci. Rep. 11, 15496), but we refitted V's, Cr's and Fe's to measured enthalpies, since theirs act on other orbitals and are too strong on these. With a U the d electrons can settle in several states, so the DFT code searches for the lowest within the cell. Where its orbitals have less symmetry than the crystal, the atoms are free to follow.", "caveats": ["The reference energies of O₂, F₂, Cl₂ and each metal with a U, and most values of U, were fitted to measured formation enthalpies, which may have included this crystal's."]}, "structure": {"cell": {"a": 4.326}, "sites": [["Rb", "1a", 0, 0, 0], ["Mn", "1b", 0.5, 0.5, 0.5], ["F", "3c", 0, 0.5, 0.5]], "relaxed_in": "PBE+U (U = 3.9 eV on Mn)", "starting_structure": "a calculated one from the Materials Project", "before_relaxation": {"space_group": "Pm-3m", "cell": {"a": 4.232}, "sites": [["Rb", "1a", 0, 0, 0], ["Mn", "1b", 0.5, 0.5, 0.5], ["F", "3c", 0, 0.5, 0.5]]}}, "values": {"volume_Å3_per_atom": 16.19, "density_g_per_cm3": 4.05, "formation_energy_eV_per_atom": -3.053, "band_gap_eV": 4.4, "least_direct_gap_eV": 4.46, "magnetic_order": "antiferromagnetic", "net_spin_moment_μB_per_formula_unit": 0.0, "largest_atomic_spin_moment_μB": 4.27}, "notes_on_the_results": {"notes": ["Relaxed RbMnF₃: space group Pm-3m, 5 atoms in the primitive cell, 16.19 Å³ per atom, 4.05 g/cm³", "Neighbours: Rb has 12 F at 3.06 Å [RbF₁₂ cuboctahedron]. Mn has 6 F at 2.16 Å [MnF₆ octahedron]. F has 2 Mn at 2.16 Å (180° apart) and 4 Rb at 3.06 Å. The shortest Rb–Mn distance is 3.75 Å.", "Formation energy: −3.053 eV per atom, from bcc Rb (space group Im-3m), Mn's fitted energy and F₂'s fitted energy.", "Magnetism: antiferromagnetic, with no net moment. Spins are opposed in all of the Mn–Mn pairs at 4.33 Å and in none at 6.12 Å. The spins form alternating (111) layers, 2.5 Å apart. The pairs that F bridges at over 140° are Mn–F–Mn at 4.33 Å (180°), all opposed. The moments within atomic spheres, whose radii are about 0.4 of each atom's shortest bond and so grow with it, are Mn ±4.27 μB.", "This is the lowest state found from four collinear starts. On the structure relaxed from parallel spins, rougher runs with fewer k-points give the states these energies in meV per Mn, by the share of Mn–Mn pairs that are opposed: this order (all at 4.33 Å), −18.6; 2/3 at 4.33 Å, −13.1; 1/3 at 4.33 Å, −6.9; parallel, 0. With the full k-points, and relaxed only where that promised a gain, this state lies 18.6 meV per Mn below parallel spins. This order promised next to none, so its structure is the one to which the parallel start relaxed.", "Occupations of the d shells' natural orbitals, out of 1 for each spin, with U = 3.9 eV on Mn: Mn, majority 1.00 × 3, 0.99 × 2 and minority 0.07 × 2, 0.02 × 3.", "Band gap (PBE+U): 4.40 eV, indirect. The least direct gap is 4.46 eV. That is in the zone of the magnetic cell, which is twice as large as the crystal's primitive cell and folds its bands."]}, "run_times": {"this_calculation": ["PBE+U single point, 10 runs (spin-polarised): from 2 s (5 atoms, 108 k-points) to 13 s (10 atoms, 6×6×6 k-mesh) on 4 vCPUs, summing to 42 s.", "PBE+U relaxation (5 atoms, 108 k-points, spin-polarised, 5 steps): 6 s on 4 vCPUs (AMD EPYC).", "PBE+U single point with band energies, 2 runs (10 atoms, 6×6×6 k-mesh, spin-polarised): 7 s (bands at 12 k-points) and 8 s (bands at 32 k-points) on 4 vCPUs (AMD EPYC).", "Together these used 4.2 vCPU-minutes."]}}